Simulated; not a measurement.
{"formula": "NiRe2O8", "space_group": "C2/m", "property": "magnetic ground state among collinear orders", "method": {"name": "r²SCAN+U+rVV10 (U = 2.4 eV on Ni)", "program": "dft", "known_error": "On oxides and halides with a U in our tests, it told rightly whether a magnet has a net moment or is an antiferromagnet in 158 of 184, missed measured ordered moments by 0.3 μB on average, and gave an order to 10 of 11 that really have none. Its competing phases and elements may have used one too. Put on one zero, their energies agreed within 0.13 meV per atom in nine of ten, but about one magnetic run in fifty ended in another state."}, "notes": ["The moments are spins alone, and a site's is that within a sphere whose radius is about 0.4 of its atom's shortest bond.", "The values with spin–orbit coupling rest on a further run, with no atom moved and the spins started along c. All the others leave it out.", "In our tests on oxides of divalent Mn or Ni, the gap in r²SCAN with a U was mostly too narrow, by up to 1.8 eV."], "caution": "Some of these results are doubtful; see the notes after them.", "structure": {"cell": {"a": 9.624, "b": 5.747, "c": 5.658, "beta": 91.65}, "sites": [["Ni", "2a", 0, 0, 0], ["Re", "4i", 0.3277, 0, 0.294], ["O", "4i", 0.1483, 0, 0.2579], ["O", "4i", 0.3623, 0, 0.5924], ["O", "8j", 0.1069, 0.2506, 0.8335]], "relaxed_in": "r²SCAN+U+rVV10 (U = 2.4 eV on Ni)", "starting_structure": "a calculated one from the Materials Project"}, "values": {"magnetic_order": "ferromagnetic", "kind_of_order_is_decided_in_this_method": false, "net_moment_μB_per_formula_unit": 2.0, "magnetisation_T": 0.15, "site_moments_μB": {"Ni": 1.72}, "with_spin_orbit": {"sizes_of_spin_moments_μB": {"Ni": 1.72}, "net_spin_moment_μB_per_formula_unit": 2.0}, "without_it_on_the_same_k_points": {"sizes_of_spin_moments_μB": {"Ni": 1.72}, "net_spin_moment_μB_per_formula_unit": 2.0}, "list_of_orders_from_another_structure_or_filling": [{"order": "spins opposed in 1/4 of the Ni–Ni pairs at 5.65 Å", "energy_meV_per_magnetic_atom": 0.0}, {"order": "parallel spins", "energy_meV_per_magnetic_atom": 0}, {"order": "spins opposed in half of the Ni–Ni pairs at 5.65 Å", "energy_meV_per_magnetic_atom": 1.2}, {"order": "spins opposed in 3/4 of the Ni–Ni pairs at 5.65 Å", "energy_meV_per_magnetic_atom": 2.4}]}, "ground_state": {"method": "r²SCAN+U+rVV10", "program": "dft", "energy_above_hull_meV_per_atom": 0}, "notes_on_the_results": {"notes": ["By their coarse meshes of k-points, the list's energies can be several meV off.", "The runs in the list of orders had another structure, spin state or filling of the orbitals than the ground state, so their energies don't measure the coupling of its spins.", "The crystal's relaxation began in space group P-3 with 11 atoms in the primitive cell, and didn't keep that symmetry.", "The magnetic order is undecided, since an order that lay near or below parallel spins in rougher runs has no final run on this structure. The values are for the lowest that has one.", "This is the lowest state found from 15 collinear starts. The list's distances and energies, per Ni, are from rougher runs with fewer k-points, on one structure from earlier in the search, far from the final one. With the two compared states relaxed and with the full k-points, the best other state lies 0.8 meV per Ni higher.", "Parallel spins gain 32 meV per Ni by a distortion that changes the crystal's symmetry, to which an opposed order led.", "Another order, which lay level with parallel spins in the rougher runs, has no final run on this state's structure. So their lead may be smaller."]}}